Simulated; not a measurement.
{"formula": "TaW3", "space_group": "Cmmm", "property": "Bader charges", "method": {"name": "r²SCAN, with Bader's analysis of the density", "program": "our DFT code", "known_error": "In our tests on over 100 crystals, our DFT code's and VASP's mean charges of an element differed by 0.01 e in the median, and by about 0.3 e at most, in perchlorates, where our DFT code's match a calculation with all the electrons."}, "notes": ["Sites are numbered by element in the order of the structure's list, and are given only where an element's atoms differ by 0.05 e or more.", "A Bader charge is not an oxidation state: in a salt it's usually smaller, and in an alloy it also counts how the atoms share the space.", "Our own script averages the atoms' charges, and gives any maximum of the density on a bond between two like atoms of a non-metal or metalloid to those atoms.", "Electrons between the atoms, as in an electride, count as an atom's unless the density has a maximum there.", "The values leave out spin–orbit coupling."], "caution": "The crystal's structure or ground state is in some doubt; see the notes after the results.", "structure": {"cell": {"a": 3.193, "b": 4.536, "c": 9.019}, "sites": [["Ta", "2a", 0, 0, 0], ["W", "2d", 0, 0, 0.5], ["W", "4l", 0, 0.5, 0.2553]], "relaxed_in": "r²SCAN", "starting_structure": "a calculated one from the Alexandria database"}, "values": {"mean_charges_e": {"Ta": 0.48, "W": -0.16}, "charges_of_unlike_sites_e": {"W1": 0.0, "W2": -0.24}, "mean_basin_volumes_Å3": {"Ta": 15.2, "W": 16.7}}, "ground_state": {"method": "r²SCAN", "program": "our DFT code", "energy_above_hull_meV_per_atom": 38, "magnetic_order": "none"}, "notes_on_the_results": {"notes": ["The remaining notes are on the crystal's structure and ground state.", "Another structure of this formula, one from OQMD in space group Immm, lies 33 meV per atom below the crystal."]}, "run_times": {"this_property": ["Our DFT code, r²SCAN single point with Bader charges (4 atoms, 3,456 k-points): 26 s on 4 vCPUs (AMD EPYC)."]}}